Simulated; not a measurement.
{"formula": "Ni(OH)F", "space_group": "R3m", "property": "a calculation that gave no result", "of": {"calculation": "the peeling of one layer"}, "method": {"name": "the peeling of one layer, for the crystal as relaxed in r²SCAN+U+rVV10 (U = 2.4 eV on Ni)", "program": "The DFT code for the ground state"}, "notes": ["The remaining notes are on the crystal's structure and ground state.", "In our tests on oxides of divalent Mn or Ni, the gap in r²SCAN with a U was mostly too narrow, by up to 1.8 eV.", "r²SCAN+U+rVV10 can choose the wrong magnetic order, or give one to a crystal that really has none."], "caution": "Some of these results are doubtful; see the notes after them.", "structure": {"cell": {"a": 3.069, "c": 14.166}, "sites": [["Ni", "3a", 0, 0, 0], ["O", "3a", 0, 0, 0.3979], ["H", "3a", 0, 0, 0.4667], ["F", "3a", 0, 0, 0.5876]], "relaxed_in": "r²SCAN+U+rVV10 (U = 2.4 eV on Ni)", "starting_structure": "a calculated one from the Alexandria database"}, "ground_state": {"method": "r²SCAN+U+rVV10", "program": "dft", "energy_above_hull_meV_per_atom": 17, "magnetic_order": "antiferromagnetic", "kind_of_order_is_decided_in_this_method": false}, "notes_on_the_results": {"notes": ["Those differ slightly, which adds to the error of any difference between the runs, and can by itself fail a check.", "One of the crystal's layers was to be taken out into vacuum, but the free layer's band gap or moments differ so much from the crystal's that its magnetic electrons may have settled in another state, so the two energies aren't compared.", "The remaining notes are on the crystal's structure and ground state.", "The crystal lies 17 meV per atom above another structure of this formula, one from our own calculations in space group Pmn2_1.", "The magnetic order is undecided, since the lowest states are too close to rank with confidence.", "The gap depends on the order: in r²SCAN+U+rVV10 and on the same k-points, another state, with a net moment of 2.0 μB per formula unit, has a gap that is 0.16 eV narrower."]}, "run_times": {"this_calculation": ["r²SCAN+U+rVV10 single point, 2 runs (spin-polarised): 8 s (4 atoms, 64 k-points, cell with vacuum) and 12 s (8 atoms, 192 k-points) on 4 vCPUs (AMD EPYC).", "r²SCAN+U+rVV10 single point (4 atoms, 64 k-points, spin-polarised, cell with vacuum): 28 s on 4 vCPUs (AMD EPYC).", "Together these used 3.2 vCPU-minutes."]}}